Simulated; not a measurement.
{"formula": "LaMoN3", "space_group": "R3c", "property": "band gap under pressure", "method": {"name": "r²SCAN, from cells of slightly less and more volume with the shape and atoms relaxed, at 0 K", "program": "dft", "known_error": "In our tests of r²SCAN on nine mostly stiff crystals without moments, the gap's dE/d ln V was on average 1.0 eV from the measured one and its dE/dP 7 meV per GPa, though a soft crystal's error per GPa can be many times that."}, "notes": ["The remaining notes are on the crystal's structure and ground state.", "The gap in r²SCAN is typically 20 to 30% too narrow, by our tests."], "structure": {"cell": {"a": 5.694, "c": 14.031}, "sites": [["La", "6a", 0, 0, 0], ["Mo", "6a", 0, 0, 0.247], ["N", "18b", 0.1147, 0.335, 0.3561]], "relaxed_in": "r²SCAN", "starting_structure": "a calculated one from the Materials Project"}, "values": {"gap_slope_with_pressure_meV_per_GPa": -12.4, "gap_slope_with_log_volume_eV": 1.83, "least_direct_gap_slope_with_log_volume_eV": 3.47, "hydrostatic_bulk_modulus_GPa": 148}, "ground_state": {"method": "r²SCAN", "program": "dft", "energy_above_hull_meV_per_atom": 0, "band_gap_eV": 1.43, "magnetic_order": "none"}, "notes_on_the_results": {"notes": ["With 2% less and more volume (steps of 0.02 in ln V), and the shape and atoms relaxed, the pressure changes by +3.15 and −2.75 GPa, which is a bulk modulus of 148 GPa. Each 1% of volume changes a by 0.25% and c by 0.51%.", "The r²SCAN gap changes by −36 meV when squeezed and by +37 meV when stretched, so dE/d ln V is 1.83 eV and dE/dP is −12.4 meV per GPa.", "The least direct gap changes by −69 meV when squeezed and by +70 meV when stretched, so its dE/d ln V is 3.47 eV and its dE/dP is −23.5 meV per GPa."]}, "run_times": {"this_property": ["r²SCAN relaxation in a fixed cell, 5 runs (10 atoms, 7×7×7 k-mesh): from 7 s (2 steps) to 31 s (6 steps) on 16 vCPUs, summing to 73 s.", "r²SCAN single point with band energies, 3 runs (10 atoms, 4×4×4 k-mesh, bands at 39 k-points): 10 to 11 s each on 4 vCPUs (AMD EPYC), summing to 31 s.", "Together these used 22 vCPU-minutes."]}}